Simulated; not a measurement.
{"formula": "Mg(NH3)2Cl2", "space_group": "Imma", "property": "band gap under pressure", "method": {"name": "r²SCAN+rVV10, from cells of slightly less and more volume with the shape and atoms relaxed, at 0 K", "program": "dft", "known_error": "In our tests of r²SCAN on nine mostly stiff crystals without moments, the gap's dE/d ln V was on average 1.0 eV from the measured one and its dE/dP 7 meV per GPa, though a soft crystal's error per GPa can be many times that."}, "notes": ["Its molecules, chains or layers are only weakly bound to one another, so the modulus, and any slope per GPa, is rough.", "The remaining notes are on the crystal's structure and ground state.", "The gap in r²SCAN+rVV10 is typically 20 to 30% too narrow, by our tests."], "caution": "The crystal's structure or ground state is in some doubt; see the notes after the results.", "structure": {"cell": {"a": 7.427, "b": 8.054, "c": 8.089}, "sites": [["Mg", "4e", 0, 0.25, 0.2452], ["N", "8h", 0, 0.0158, 0.7642], ["H", "8h", 0, 0.0728, 0.6518], ["H", "16j", 0.1083, 0.0618, 0.8267], ["Cl", "8i", 0.2423, 0.25, 0.4657]], "relaxed_in": "r²SCAN+rVV10", "starting_structure": "a calculated one from the Materials Project"}, "values": {"gap_slope_with_pressure_meV_per_GPa": 125, "gap_slope_with_log_volume_eV": -3.06, "least_direct_gap_slope_with_log_volume_eV": -3.06, "hydrostatic_bulk_modulus_GPa": 24.5}, "ground_state": {"method": "r²SCAN+rVV10", "program": "dft", "energy_above_hull_meV_per_atom": 0, "band_gap_eV": 5.53, "magnetic_order": "none"}, "notes_on_the_results": {"notes": ["With 2% less and more volume (steps of 0.02 in ln V), and the shape and atoms relaxed, the pressure changes by +0.52 and −0.46 GPa, which is a bulk modulus of 24.5 GPa. Each 1% of volume changes a by 0.22%, b by 0.44% and c by 0.34%.", "The r²SCAN+rVV10 gap changes by +63 meV when squeezed and by −60 meV when stretched, so dE/d ln V is −3.06 eV and dE/dP is 125.1 meV per GPa.", "The gap stays direct, so the least direct gap has nearly the same slope.", "The remaining notes are on the crystal's structure and ground state.", "Learned potentials relaxed some other structures of this formula and put them higher, and DFT didn't calculate them, so one may still be lower."]}, "run_times": {"this_property": ["r²SCAN+rVV10 relaxation in a fixed cell, 6 runs (22 atoms, 192 k-points): from 7 s (1 step) to 16 s (5 steps) on 16 vCPUs (AMD EPYC), summing to 67 s.", "r²SCAN+rVV10 single point with band energies, 3 runs (22 atoms, bands at 40 k-points): from 7 s to 8 s (both of those: 45 k-points) on 16 vCPUs (AMD EPYC), summing to 22 s.", "Together these used 24 vCPU-minutes."]}}